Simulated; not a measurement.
{"formula": "Zr2TiIn", "space_group": "C2/m", "property": "electric field gradients and quadrupole couplings", "method": {"name": "r²SCAN", "program": "dft", "known_error": "In our tests on 74 crystals, none a known magnet or with a U, 83 quadrupole couplings lay typically 10% from the measured ones, but small ones can be far off, and in four salts with nearly degenerate d orbitals Fe's Mössbauer splittings were mostly 1.6 to 3 times too large."}, "notes": ["The gradients are for atoms at rest. Vzz is the tensor's principal value of largest size. A coupling is the size of eQVzz/h, for the isotope's tabulated quadrupole moment Q (Stone, IAEA, INDC(NDS)-0833, 2021).", "Spin–orbit coupling is left out, which can move the gradients at and beside In. In our tests it moved some heavy elements' by next to nothing, and Bi's in Bi₂Se₃ by over half.", "The gradients are those of the magnetic state, whose order, uneven filling of the orbitals or slight distortion can give a site a gradient or an asymmetry that the structure's symmetry forbids. Where it makes a site's atoms differ, the largest is given. An NQR line leaves out the hyperfine field of that order, which would split it.", "The remaining notes are on the crystal's structure and ground state.", "r²SCAN can give a metal moments that are too large, or that the real one lacks, and can choose the wrong order."], "caution": "Some of these results are doubtful; see the notes after them.", "values": {"sites": {"Zr": {"Vzz_1e21_V_per_m2": 2.41, "asymmetry": 0.57, "isotope": "91Zr", "quadrupole_coupling_size_MHz": 10.3, "highest_NQR_line_MHz": 2.92}, "Ti": {"Vzz_1e21_V_per_m2": -1.7, "asymmetry": 0.6, "isotope": "49Ti", "quadrupole_coupling_size_MHz": 10.1, "highest_NQR_line_MHz": 2.09}, "In": {"Vzz_1e21_V_per_m2": -1.45, "asymmetry": 0.21, "Vzz_axis": "along b (towards a neighbouring Ti)", "isotope": "115In", "quadrupole_coupling_size_MHz": 27.0, "highest_NQR_line_MHz": 4.49}}}, "structure": {"cell": {"a": 10.418, "b": 6.343, "c": 5.257, "beta": 99.5}, "sites": [["Zr", "8j", 0.1222, 0.2512, 0.2841], ["Ti", "4i", 0.1177, 0, 0.7909], ["In", "4i", 0.3618, 0, 0.2053]], "relaxed_in": "r²SCAN", "starting_structure": "a calculated one from the Alexandria database"}, "ground_state": {"method": "r²SCAN", "program": "dft", "energy_above_hull_meV_per_atom": 42, "magnetic_order": "antiferromagnetic"}, "notes_on_the_results": {"notes": ["By Löwdin's projections, In's p orbital along the axis of Vzz holds 0.95 electrons, and the two across it 0.89 each on average. These counts move charge from anions to cations, so they compare only between sites with like neighbours, and to about 0.03 electron. In our tests an imbalance of under 0.2 electron followed the gradient poorly.", "At Zr and Ti, a coarser mesh of k-points may change the gradient by up to a quarter, or by 0.04 × 10²¹ V/m² where it is small."]}, "run_times": {"this_property": ["r²SCAN single point with electric field gradients, 2 runs (8 atoms, spin-polarised): 1.8 min (1,152 k-points) and 3.2 min (2,304 k-points) on 16 vCPUs (AMD EPYC).", "r²SCAN single point (8 atoms, 512 k-points, spin-polarised): 80 s on 16 vCPUs (AMD EPYC).", "Together these used 1.7 vCPU-hours."]}}